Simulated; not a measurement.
{"defect": "O in place of N", "place": "1.2 Å inside the electrode from interface 1", "stack": "orthorhombic Hf₀.₅Zr₀.₅O₂ between TiN(111) electrodes", "series": ["The electrode's outermost N site at interface 1, in a stack of orthorhombic Hf₀.₅Zr₀.₅O₂ between TiN(111) electrodes, by what takes it", "O in place of N, in a stack of orthorhombic Hf₀.₅Zr₀.₅O₂ between TiN(111) electrodes, by its depth"], "model": "The clean cell has 356 atoms and an area of 160 Å², with sides of 15.2 and 10.5 Å. It repeats the electrode and the oxide with no vacuum, so it's a shorted capacitor with two interfaces, whose outer planes of metal are 17.9 Å apart. The electrode is 7 atomic planes of rock-salt TiN(111), ending in Ti. It's strained by +1.6% and +1.3% in the plane, to fit the oxide, which has r²SCAN's lattice. The oxide has its exact formula, with no further oxygen for the electrode. Its interior is polarised across the layers, from interface 2 towards interface 1, and its planes of Hf and Zr alternate. From interface 1 to 2, its planes of 12 cations have 12, 24, 24, 24, 24, 24 and 12 O atoms before, between and after them. The learned potential PET-MAD annealed its faces from 2200 K, with springs that kept the electrode whole and the layers from mixing. r²SCAN took the lowest of 3 such stacks, tried 28 local disturbances on it (none of the last round lowered it by over 0.06 eV), and relaxed its atoms and period. It is one model, and a real interface has many structures.", "method": "Plane-wave PAW DFT, with waves that fade out about a cutoff of 510 eV and end at 561, a shifted 2×2×1 k-mesh and 0.2 eV of Gaussian smearing, extrapolated to none. The meta-GGA r²SCAN relaxed all the atoms. The screened hybrid HSE06, the meta-GGA LAK and the GGA PBEsol are single points on its structures. Each functional's last run had a search for lower electronic states, and a free spin unless a note says otherwise. A hybrid gives the oxide the widest gap of these, and is the least suited to the metal. The learned potential PET-MAD relaxed 11 starts at this site. r²SCAN relaxed 1 of the resulting forms. Before r²SCAN's lowest form was chosen, another learned potential relaxed 64 distortions of the best so far, which gave no new form to try. The lattice is the clean stack's. Every formation energy includes r²SCAN's step to a 4×4×1 mesh, which is +0.02 eV. The oxide's band edges are its bulk's in the same functional, lined up by the potential at its inner atoms. The cell is neutral, so any charge on the defect comes from the electrodes, whose Fermi level sets it. Every value is for this cell's 6.3 × 10¹³ defects per cm², with no correction to a lone defect. Inside the oxide that density favours smaller charges, lowers a positive defect's levels and raises a negative one's. No value has vibrations or temperature.", "known_errors": "Against 10 measured barriers for electrons, in stacks with stoichiometric interfaces, HSE06 was 1.34 eV off on average (42% of their size), mostly too low. That failed our check, as it did no better between like cases than predicting no change. Against 8 measured barriers for electrons, in stacks with oxidised interfaces, HSE06 was 0.80 eV off on average (25% of their size), mostly too low. That failed our check, as it did no better between like cases than predicting no change. A defect's shift of the barrier had the measured sign in 9 of 9 cases in HSE06, as a median over sites, though 7 of those medians were under 0.1 eV. No formation energy or size of a shift was checked. Where this model's barriers differ from a real gate's, a defect inside the oxide can take another charge there, and its energy differs by about its charge times that. In r²SCAN, doubling the cell's area (at one k-point) lowered the formation energies of charged defects inside the oxide by 0.07 to 0.21 eV in HfO₂ (four cases, averaging 3.5% of their mean size) and by 0.4 to 0.5 eV in SiO₂ (three, 23%). It moved two in amorphous Al₂O₃ by −0.1 and +0.7 eV, the second of which had rebuilt the small cell's glass, and two at an interface by up to 0.06 eV. A harder search, from other random starts, agreed within 0.02 eV in 22 of 23 sampled cases, and lowered one O vacancy in a glass by 1.4 eV (23%). Both used only PET-MAD. Further starts from another learned potential lowered 5 of 50 cases by over 0.1 eV, by a median of 0.4 eV (19%) and up to 4.8, and the method says whether this case had those. No search annealed, so a lower form can still be missed, above all in a glass.", "notes": ["In HSE06, LAK, r²SCAN and PBEsol the oxide's inner atoms hold a little charge at the Fermi level, in the tails of the electrode's states or in states of their own.", "With a free spin HSE06 makes a false magnet of this electrode (0.10 μB on its average atom), so its values here have no spin.", "In LAK the spins of far atoms differ from the clean stack's, which adds noise to that energy."], "conventions": "A formation energy exchanges atoms with O₂ molecules and N₂ molecules. Edges and peaks count from the Fermi level, and the near atoms' places from the defect, with z rising through the oxide from interface 1 to 2. The barrier runs from the Fermi level to the oxide's conduction edge. The bands' shift fades towards a far electrode because the two are shorted. The barrier's shift follows that of the bands back to the nearer interface, and a positive one raises the electrode's effective work function.", "the_site_in_the_clean_stack_in_r²SCAN": [{"atom": "N116", "bonds_angstrom": ["Ti 2.07", "Ti 2.07", "Ti 2.08", "Ti 2.11", "Ti 2.13", "Ti 2.15"], "bader_charge": -1.88}], "formation_energy_eV": {"HSE06": -1.13, "LAK": -1.4, "r²SCAN": -1.33, "PBEsol": -1.17}, "electron_barrier_of_the_clean_interface_eV": {"HSE06": 0.73, "LAK": 0.5, "r²SCAN": 0.49, "PBEsol": 0.39}, "shift_of_that_barrier_eV": {"HSE06": 0.01, "LAK": 0.01, "r²SCAN": 0.01, "PBEsol": 0.01}, "agreement_of_the_functionals": {"formation_energy": "the same sign in all, with a spread of 0.27 eV, or 21% of its mean size", "shift_of_the_barrier": "within 0.02 eV of zero in all, with a spread of 0.00 eV"}, "relaxed_structure": {"r²SCAN": {"bonds_angstrom": {"O357": {"Ti133": 2.13, "Ti137": 2.13, "Ti98": 2.18, "Ti94": 2.2, "Ti136": 2.22, "Ti95": 2.25}}, "largest_move_of_a_host_atom_angstrom": {"within 5 Å": 0.1, "beyond": 0.05}, "near_atoms_angstrom": {"O357": [0.0, 0.0, 0.0], "Ti133": [-1.57, 0.91, 1.12], "Ti137": [1.46, 0.99, 1.19], "Ti98": [1.59, -0.88, -1.2], "Ti94": [-1.57, -0.88, -1.27], "Ti136": [0.04, -1.84, 1.24], "Ti95": [0.01, 1.89, -1.23], "N76": [0.01, -1.71, -2.41], "N120": [2.98, 0.06, 0.07], "N77": [1.52, 0.9, -2.41], "N119": [1.52, -2.57, 0.03], "N115": [-1.49, -2.6, 0.0], "N73": [-1.49, 0.92, -2.44], "N112": [-3.01, 0.04, -0.07], "O147": [-1.47, -0.9, 2.48], "N113": [-1.5, 2.65, -0.01], "O146": [-0.24, 1.75, 2.52]}}}, "electrons": {"HSE06": {"oxide_edges_nearest_the_defect_in_the_clean_stack_eV": {"valence": -4.83, "conduction": 0.73}, "bader_charges": {"O357": -1.51, "Ti133": 1.81, "Ti137": 1.18, "Ti98": 1.89, "Ti94": 1.87, "Ti136": 1.43, "Ti95": 1.85}, "their_changes_from_the_clean_stack": {"Ti133": -0.01, "Ti137": -0.05, "Ti98": 0.01, "Ti94": 0.0, "Ti136": -0.03, "Ti95": 0.0}, "shift_of_the_oxide's_bands_eV_by_distance_from_that_interface": {"4 Å": 0.01, "7 Å": 0.01, "9 Å": 0.02, "12 Å": 0.02, "14 Å": 0.01}}, "LAK": {"oxide_edges_nearest_the_defect_in_the_clean_stack_eV": {"valence": -4.08, "conduction": 0.5}, "bader_charges": {"O357": -1.49, "Ti133": 1.83, "Ti137": 1.21, "Ti98": 1.9, "Ti94": 1.89, "Ti136": 1.44, "Ti95": 1.87}, "their_changes_from_the_clean_stack": {"Ti133": -0.01, "Ti137": -0.07, "Ti98": 0.0, "Ti94": 0.0, "Ti136": -0.03, "Ti95": -0.01}, "spin_on_the_near_atoms_muB": 0.29, "shift_of_the_oxide's_bands_eV_by_distance_from_that_interface": {"4 Å": 0.0, "7 Å": 0.01, "9 Å": 0.01, "12 Å": 0.01, "14 Å": 0.01}}, "r²SCAN": {"oxide_edges_nearest_the_defect_in_the_clean_stack_eV": {"valence": -3.97, "conduction": 0.49}, "bader_charges": {"O357": -1.48, "Ti133": 1.78, "Ti137": 1.16, "Ti98": 1.84, "Ti94": 1.83, "Ti136": 1.4, "Ti95": 1.8}, "their_changes_from_the_clean_stack": {"Ti133": -0.01, "Ti137": -0.05, "Ti98": 0.01, "Ti94": 0.0, "Ti136": -0.03, "Ti95": 0.0}, "spin_on_the_near_atoms_muB": 0.0, "shift_of_the_oxide's_bands_eV_by_distance_from_that_interface": {"4 Å": 0.0, "7 Å": 0.01, "9 Å": 0.01, "12 Å": 0.01, "14 Å": 0.01}}, "PBEsol": {"oxide_edges_nearest_the_defect_in_the_clean_stack_eV": {"valence": -3.49, "conduction": 0.39}, "bader_charges": {"O357": -1.42, "Ti133": 1.69, "Ti137": 1.08, "Ti98": 1.74, "Ti94": 1.73, "Ti136": 1.34, "Ti95": 1.71}, "their_changes_from_the_clean_stack": {"Ti133": 0.0, "Ti137": -0.05, "Ti98": 0.01, "Ti94": 0.01, "Ti136": -0.02, "Ti95": 0.0}, "spin_on_the_near_atoms_muB": 0.0, "shift_of_the_oxide's_bands_eV_by_distance_from_that_interface": {"4 Å": 0.0, "7 Å": 0.01, "9 Å": 0.01, "12 Å": 0.01, "14 Å": 0.01}}}, "run_times": ["search of the defect's forms with the learned potential PET-MAD (356 atoms): 257 s on 16 vCPUs (AMD EPYC).", "relaxation with r²SCAN (356 atoms): 15 s on one H200.", "single point with r²SCAN, 2 runs (356 atoms): 2,094 to 3,447 s each on 32 vCPUs (AMD EPYC).", "relaxation with r²SCAN (356 atoms): 2,881 s on 32 vCPUs (Intel Xeon).", "relaxations with a learned potential, and not DFT (356 atoms): 11 s on one shared H100.", "single point with r²SCAN, 2 runs (356 atoms): 116 to 243 s each on one H200.", "single point with HSE06, 3 runs (356 atoms): 126 to 2,699 s each on one H200.", "single point with LAK, 2 runs (356 atoms): 6,548 to 6,887 s each on 32 vCPUs (AMD EPYC, Intel Xeon).", "single point with PBEsol, 2 runs (356 atoms): 561 to 1,434 s each on 32 vCPUs (AMD EPYC, Intel Xeon)."]}